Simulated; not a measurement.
{"formula": "TiMnCoSi", "space_group": "F-43m", "property": "Raman spectrum", "method": {"name": "harmonic modes at Γ, from force constants, Born charges and Raman tensors by perturbation theory in r²SCAN, with Placzek's formula for a powder's areas at 532 nm and 300 K, off resonance", "program": "The DFT code, with our own scripts for the modes, their symmetries and their areas", "known_error": "In our tests on 40 insulators, half of 110 measured Raman lines were met within 1.4%, and nine in ten within 7%."}, "notes": ["Strongest means of largest area. Widths aren't calculated, and a narrow line may stand taller.", "Only a few kinds of bond are examined in naming a mode's motion, so it may also stretch others.", "Stability away from Γ wasn't calculated.", "The remaining notes are on the crystal's structure and ground state.", "r²SCAN puts the magnetic metals Cr, Fe and Co too low in energy beside many of their compounds, so one that has been made can seem unstable, most of all where that element is among its competing phases.", "In an intermetallic compound, boride, carbide or silicide of a transition metal, the gap in r²SCAN can be too wide as well as too narrow."], "caution": "Some of these results are doubtful; see the notes after them.", "values": {"lines_allowed_by_symmetry": 3, "strongest_line_cm-1": null, "strongest_line_percent_of_area": null, "strongest_line_efficiency_1e-9_per_cm_per_sr": null, "total_efficiency_1e-9_per_cm_per_sr": null, "lines": [{"frequency_cm-1": 296, "symmetry": "T2", "area_percent_of_strongest": null, "kinetic_energy_and_motion": "Co 57%, Ti 38%"}, {"frequency_cm-1": 319, "symmetry": "T2", "area_percent_of_strongest": null, "kinetic_energy_and_motion": "Mn 56%, Ti 29%"}, {"frequency_cm-1": 345, "symmetry": "T2", "area_percent_of_strongest": null, "kinetic_energy_and_motion": "Si 77%; stretches Mn–Si"}], "optical_modes_by_where_symmetry_allows_them": {"Raman and infrared": "3T2"}, "mean_electronic_permittivity": 28.4}, "structure": {"cell": {"a": 5.677}, "sites": [["Ti", "4a", 0, 0, 0], ["Mn", "4c", 0.25, 0.25, 0.25], ["Co", "4d", 0.75, 0.75, 0.75], ["Si", "4b", 0.5, 0.5, 0.5]], "relaxed_in": "r²SCAN", "starting_structure": "a calculated one from the Open Quantum Materials Database"}, "ground_state": {"method": "r²SCAN", "program": "dft", "energy_above_hull_meV_per_atom": 65, "magnetic_order": "none"}, "notes_on_the_results": {"notes": ["In r²SCAN the least direct gap is only 0.69 eV, under our limit of 0.7 eV, below which a response of third order depends strongly on the gap, and may not be converged. So the lines' areas are unsettled, and nothing that rests on them counts as a value.", "By the unsettled areas, the line of largest area, at 319 cm⁻¹ and of symmetry T2, has an efficiency of 4652 × 10⁻⁹ per cm and steradian, and 81% of the area of all the transverse lines. Together, they have 5753 × 10⁻⁹ per cm and steradian.", "With a least direct gap of only 0.69 eV in r²SCAN, the Raman strengths are rough, and in our test a gap of 1.2 eV gave ZnO the wrong strongest line. They grow fast as a gap narrows, so any error in the gap shows in them, and a laser of 2.33 eV that is near the real gap, or above it, gives other strengths, by resonance.", "Polar modes are given at their transverse frequencies, with only the Raman area that is scattered within about 15 cm⁻¹ of those. Their longitudinal and oblique waves scatter at other frequencies, up to 431 cm⁻¹, and are left out of the lines, the total and the shares."]}, "run_times": {"this_property": ["r²SCAN DFPT Γ-point phonons, permittivity and Born charges with their ground state (4 atoms, 9×9×9 k-mesh, further k-points of its own for the field's response): 19 s on 4 vCPUs (Intel Xeon).", "r²SCAN DFPT Raman tensors and χ⁽²⁾ with their ground state (4 atoms, 6×6×6 k-mesh, 11×11×11 k-mesh for the density and further k-points of its own for the field's response): 34 s on 16 vCPUs (Intel Xeon).", "Together these used 10 vCPU-minutes."]}}